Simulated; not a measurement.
{"material": "amorphous Er₀.₅Si₀.₅O₁.₂₇N₀.₃₂ on monolayer MoS₂", "family": "amorphous insulators on monolayer channels", "design": {"channel": "MoS2", "host": "Er", "guest": "Si", "share": 0.5, "nitrogen": 0.2}, "what": "one periodic stack of amorphous Er₀.₅Si₀.₅O₁.₂₇N₀.₃₂ and monolayer MoS₂, with two interfaces", "formula": "Er23Mo12H8N15O62S24Si23", "method": "A stack is periodic, with one perfect trigonal prismatic sheet of 12 formula units between the two faces of a film of the insulator. The film was melted and quenched alone by the learned potential PET-MAD, with every mass set to 25 u, and four hydrogens on each face, which extra anions balance (two H₂O in an oxide). Restraints kept it within 21 Å, the anions apart, and each hydrogen on an anion near its face. That potential, with D3's dispersion, laid the sheet on the film and set the stack's height. Then r²SCAN+rVV10 relaxed its atoms for up to about eight steps at Γ, and r²SCAN at one other k-point lined up the sheet and the film's middle by the potentials at their atoms. The insulator's edges are medians over 6 cells of the glass alone, which PET-MAD quenched and r²SCAN relaxed. They are from PBE0 with 1/ε∞ of exact exchange, in one snapshot of PET-MAD's zero-point and 300 K vibrations. The sheet is cut from the 2H crystal, as r²SCAN+rVV10 relaxes that. Its edges are the free sheet's in HSE06, each moved as spin–orbit coupling moves r²SCAN's. The code is our DFT code, but for the crystal, the spin–orbit shifts and the glass's ε∞, which are VASP's.", "check_against_measurements": {"summary": "This method failed its check, against 20 barriers for holes by photoemission on MoS₂ and WS₂ of one or more layers. A change of insulator was 1.31 eV off (root mean square), where 0.5 was allowed and predicting no change gives 1.28. The values were 1.0 eV off, and the worst, one each of TiO₂ and ZnO, 2.5 eV. Three changes of channel on silica were 0.95 eV off, against 0.57. Six conduction edges by internal photoemission were from 0.4 eV too low to 1.4 eV too high. These figures are from before hydrogen was tethered to the anions in the melt. The channel's gap, which the barrier for electrons subtracts, is unchecked, as are the density, the permittivity and the bonds.", "properties": {}}, "known_limit": "Where our DFT code holds a lanthanide's 4f shell in the core, it uses pslibrary's PAW files with an added f projector. That projector was set by agreement with VASP, so a repeat in VASP isn't wholly independent.", "caveats": ["The barriers rest on the dipoles of the film's faces, which the potential and the assumed amount of hydrogen set, and the standard errors leave that out. The potential feels no long-range field, and nothing keeps a film unpolarised. So a stack's barriers are for the film's middle, between faces whose own can differ by 2 eV. An insulator that is grown on a sheet may meet it quite differently, and its screening of the sheet's gap isn't included.", "A stack has a gap if r²SCAN gives it over 0.3 eV at its one k-point. The others are averaged in, and the mean is unsound if they are the majority.", "The learned potential treated Er as Y. DFT has Er with its 4f shell in the core, so the edges leave out any 4f levels.", "By our own rule, a cell is partly crystallised if its cations' strongest Bragg peak is over half a perfect crystal's. Glassy ones have 0.15 to 0.4 of it, and some lie between.", "The hybrid's gaps of these glasses can miss those of real films by about 2 eV either way. Silica's is 9.9 eV against a measured 8.9 (Afanas'ev and Stesmans, 2000).", "The quick quench leaves defects in some films, such as molecules of water, or silicon with under four anions."], "against_photoemission": "This very pair wasn't compared. In the check's SiO₂ on monolayer MoS₂, the insulator's conduction edge over the channel's valence edge is 1.41 eV above one group's measured value. In the check's SiO₂ on multilayer MoS₂, the insulator's conduction edge over the channel's valence edge is 0.97 eV above one group's measured value. Nitrogen moves the valence edge, and this design may miss by another amount.", "this_stack": {"electron_barrier_ev": 3.042, "hole_barrier_ev": 0.538, "r2scan_gap_at_one_k_point_ev": 1.178}, "mean_of_all_stacks": {"electron_barrier_ev": 2.751, "hole_barrier_ev": 0.829, "percent_with_a_gap": 93.75}, "partly_crystallised": false, "strongest_bragg_peak_of_the_cations": 0.175, "closest_pair_across_without_hydrogen": {"atoms": "S–N", "angstrom": 2.98}, "hydrogens_on_no_anion": 0, "oxygens_with_two_or_more_hydrogens": 0, "silicons_with_under_four_anions": 0, "quench_ps": 14.1, "structure_from_learned_potential": {"lattice_angstrom": [[11.0, 0.0, 0.0], [-5.5, 9.526, 0.0], [0.0, 0.0, 25.509]], "sites_fractional": [["Mo", 0.1839, 0.6788, 0.0477], ["S", 0.851, 0.3457, 0.9855], ["S", 0.85, 0.3444, 0.106], ["Mo", 0.3542, 0.0144, 0.048], ["S", 0.0185, 0.6808, 0.9866], ["S", 0.0155, 0.6775, 0.1084], ["Mo", 0.1849, 0.1808, 0.048], ["S", 0.8504, 0.8452, 0.9884], ["S", 0.8504, 0.8466, 0.1094], ["Mo", 0.3516, 0.5128, 0.0477], ["S", 0.0181, 0.1774, 0.9861], ["S", 0.0173, 0.18, 0.1084], ["Mo", 0.519, 0.8461, 0.0479], ["S", 0.1855, 0.5133, 0.9864], ["S", 0.1832, 0.5108, 0.1081], ["Mo", 0.5178, 0.3461, 0.0474], ["S", 0.1873, 0.0141, 0.9884], ["S", 0.1865, 0.014, 0.109], ["Mo", 0.6838, 0.6789, 0.0484], ["S", 0.3508, 0.346, 0.9866], ["S", 0.3522, 0.3471, 0.1086], ["Mo", 0.851, 0.0128, 0.0478], ["S", 0.5183, 0.6797, 0.987], ["S", 0.5177, 0.6796, 0.1089], ["Mo", 0.6837, 0.1782, 0.0464], ["S", 0.3519, 0.8465, 0.9871], ["S", 0.3516, 0.8466, 0.109], ["Mo", 0.8502, 0.5123, 0.0467], ["S", 0.5172, 0.1795, 0.986], ["S", 0.5208, 0.1817, 0.1085], ["Mo", 0.0174, 0.8458, 0.0486], ["S", 0.6838, 0.5134, 0.9865], ["S", 0.6846, 0.5118, 0.1084], ["Mo", 0.0177, 0.3447, 0.0465], ["S", 0.6842, 0.0109, 0.9863], ["S", 0.6849, 0.0139, 0.1084], ["N", 0.9431, 0.8251, 0.5641], ["N", 0.1409, 0.1232, 0.6916], ["Si", 0.4288, 0.7743, 0.7182], ["Si", 0.9239, 0.8143, 0.2679], ["N", 0.9552, 0.8368, 0.7379], ["N", 0.6854, 0.1207, 0.2664], ["O", 0.4592, 0.4177, 0.7878], ["O", 0.6656, 0.6417, 0.7164], ["Si", 0.5422, 0.1406, 0.2815], ["O", 0.8712, 0.3966, 0.5945], ["N", 0.2924, 0.8264, 0.399], ["O", 0.955, 0.5655, 0.3875], ["Si", 0.0779, 0.2346, 0.6798], ["O", 0.7412, 0.3041, 0.409], ["N", 0.7322, 0.8729, 0.7652], ["Si", 0.6234, 0.9219, 0.7944], ["Er", 0.3108, 0.2389, 0.6162], ["O", 0.7483, 0.8015, 0.8689], ["Si", 0.6865, 0.9375, 0.6467], ["O", 0.48, 0.3572, 0.6764], ["O", 0.494, 0.0461, 0.514], ["Er", 0.085, 0.7175, 0.4534], ["Er", 0.4238, 0.8509, 0.5492], ["Er", 0.9621, 0.5502, 0.6609], ["O", 0.2252, 0.5283, 0.3207], ["N", 0.4692, 0.2362, 0.4629], ["Si", 0.3491, 0.887, 0.3375], ["Er", 0.5476, 0.0942, 0.4239], ["O", 0.7673, 0.7977, 0.2625], ["O", 0.0421, 0.9086, 0.2261], ["Si", 0.9397, 0.6951, 0.7784], ["O", 0.8426, 0.642, 0.6447], ["Si", 0.795, 0.294, 0.2776], ["O", 0.0858, 0.246, 0.8371], ["Er", 0.2344, 0.9118, 0.2165], ["O", 0.7705, 0.8944, 0.3748], ["O", 0.066, 0.7762, 0.8205], ["Er", 0.6612, 0.551, 0.3068], ["Er", 0.4638, 0.544, 0.6683], ["N", 0.177, 0.0559, 0.7912], ["Si", 0.7918, 0.8094, 0.7175], ["O", 0.5823, 0.5437, 0.4965], ["O", 0.5326, 0.805, 0.8423], ["O", 0.7654, 0.3461, 0.6878], ["O", 0.2444, 0.3479, 0.4208], ["Si", 0.5207, 0.205, 0.5207], ["O", 0.9296, 0.519, 0.4963], ["O", 0.2339, 0.3812, 0.6765], ["Er", 0.9334, 0.1033, 0.5526], ["Si", 0.8683, 0.3809, 0.5316], ["N", 0.4697, 0.0597, 0.3398], ["O", 0.013, 0.3679, 0.4179], ["O", 0.0598, 0.0881, 0.3935], ["O", 0.2643, 0.6535, 0.4743], ["O", 0.1238, 0.7922, 0.6322], ["Er", 0.1627, 0.4116, 0.4826], ["O", 0.53, 0.8768, 0.4482], ["Er", 0.7028, 0.4697, 0.4499], ["N", 0.0486, 0.9678, 0.8854], ["Er", 0.2308, 0.159, 0.4549], ["Er", 0.5952, 0.6424, 0.8052], ["Si", 0.1188, 0.9897, 0.7296], ["O", 0.6539, 0.3235, 0.2877], ["Si", 0.12, 0.8689, 0.5746], ["O", 0.655, 0.5696, 0.387], ["O", 0.9392, 0.2865, 0.5183], ["O", 0.1787, 0.6854, 0.2157], ["Si", 0.1526, 0.9404, 0.8446], ["O", 0.8513, 0.7069, 0.4623], ["Si", 0.9009, 0.3976, 0.3865], ["O", 0.424, 0.0993, 0.2376], ["O", 0.7399, 0.0717, 0.8195], ["Er", 0.7913, 0.2163, 0.7493], ["N", 0.4944, 0.9167, 0.7566], ["O", 0.9562, 0.5816, 0.7434], ["O", 0.5293, 0.7986, 0.6632], ["Er", 0.0628, 0.5932, 0.2912], ["Er", 0.2386, 0.2908, 0.7715], ["O", 0.4923, 0.5958, 0.2989], ["Er", 0.9184, 0.0087, 0.829], ["O", 0.0076, 0.2518, 0.734], ["O", 0.4986, 0.2399, 0.5801], ["Er", 0.6642, 0.2026, 0.6233], ["O", 0.0867, 0.9256, 0.475], ["Si", 0.9366, 0.9811, 0.3554], ["N", 0.9198, 0.3575, 0.3242], ["O", 0.1485, 0.2204, 0.5208], ["O", 0.4242, 0.6551, 0.394], ["Er", 0.4099, 0.0554, 0.7857], ["O", 0.9749, 0.8698, 0.3288], ["O", 0.7798, 0.6077, 0.8009], ["Si", 0.9265, 0.8477, 0.4973], ["Er", 0.6442, 0.4237, 0.7374], ["O", 0.993, 0.2055, 0.6264], ["O", 0.2527, 0.9601, 0.7111], ["O", 0.3943, 0.4654, 0.5805], ["Er", 0.695, 0.9327, 0.2952], ["O", 0.6989, 0.2928, 0.5191], ["O", 0.9281, 0.0869, 0.3119], ["O", 0.3092, 0.9754, 0.8586], ["O", 0.4173, 0.6343, 0.7429], ["O", 0.4096, 0.9568, 0.6271], ["O", 0.2181, 0.8326, 0.2978], ["O", 0.2771, 0.7381, 0.6911], ["O", 0.188, 0.7988, 0.5368], ["O", 0.8328, 0.9227, 0.4923], ["O", 0.6492, 0.6513, 0.5935], ["O", 0.2094, 0.0333, 0.5827], ["O", 0.6107, 0.2365, 0.7777], ["Er", 0.6513, 0.7435, 0.4402], ["N", 0.8854, 0.6408, 0.2689], ["Si", 0.5268, 0.5847, 0.5477], ["O", 0.4404, 0.8036, 0.3143], ["Si", 0.3908, 0.6349, 0.3292], ["O", 0.6826, 0.9961, 0.5879], ["Si", 0.3754, 0.7524, 0.4291], ["Er", 0.0961, 0.2973, 0.3548], ["O", 0.714, 0.0726, 0.6819], ["N", 0.902, 0.401, 0.2261], ["N", 0.8019, 0.8725, 0.6535], ["O", 0.5026, 0.7099, 0.5285], ["Si", 0.8136, 0.7483, 0.6122], ["Si", 0.2747, 0.8721, 0.6636], ["H", 0.869, 0.6081, 0.2307], ["H", 0.954, 0.356, 0.2092], ["H", 0.8523, 0.4158, 0.1953], ["H", 0.1657, 0.6291, 0.1851], ["H", 0.0072, 0.8984, 0.9152], ["H", 0.7943, 0.7723, 0.8937], ["H", 0.5916, 0.8206, 0.8731], ["H", 0.1201, 0.2512, 0.8724]]}, "structure_after_r2scan": {"lattice_angstrom": [[11.0, 0.0, 0.0], [-5.5, 9.526, 0.0], [0.0, 0.0, 25.509]], "sites_fractional": [["Mo", 0.1992, 0.7157, 0.0468], ["S", 0.8657, 0.3821, 0.9842], ["S", 0.866, 0.3814, 0.1051], ["Mo", 0.3668, 0.0492, 0.0479], ["S", 0.0338, 0.7177, 0.9853], ["S", 0.0318, 0.7153, 0.1078], ["Mo", 0.1997, 0.2151, 0.0476], ["S", 0.8649, 0.8818, 0.9869], ["S", 0.866, 0.8829, 0.1089], ["Mo", 0.3664, 0.5491, 0.0471], ["S", 0.0335, 0.2136, 0.9853], ["S", 0.0324, 0.2165, 0.108], ["Mo", 0.5328, 0.8818, 0.0477], ["S", 0.2011, 0.5503, 0.9851], ["S", 0.1978, 0.5472, 0.1074], ["Mo", 0.533, 0.3817, 0.0469], ["S", 0.2013, 0.0497, 0.9867], ["S", 0.1998, 0.0482, 0.1094], ["Mo", 0.6992, 0.7154, 0.0478], ["S", 0.3657, 0.3817, 0.986], ["S", 0.367, 0.3826, 0.1084], ["Mo", 0.8658, 0.049, 0.0471], ["S", 0.5335, 0.716, 0.9862], ["S", 0.5324, 0.715, 0.109], ["Mo", 0.6985, 0.2144, 0.0457], ["S", 0.3669, 0.8829, 0.9863], ["S", 0.3647, 0.8813, 0.1092], ["Mo", 0.866, 0.5495, 0.0458], ["S", 0.531, 0.2144, 0.9853], ["S", 0.5351, 0.2165, 0.1082], ["Mo", 0.0331, 0.8832, 0.0474], ["S", 0.6985, 0.5497, 0.9855], ["S", 0.7002, 0.5479, 0.1083], ["Mo", 0.0333, 0.3818, 0.0454], ["S", 0.6984, 0.0465, 0.9854], ["S", 0.6997, 0.0501, 0.1082], ["N", 0.9536, 0.8142, 0.5627], ["N", 0.1451, 0.101, 0.6884], ["Si", 0.4299, 0.753, 0.721], ["Si", 0.9065, 0.8129, 0.2705], ["N", 0.956, 0.8212, 0.7378], ["N", 0.6741, 0.1231, 0.2628], ["O", 0.4681, 0.4032, 0.7912], ["O", 0.6652, 0.619, 0.7159], ["Si", 0.53, 0.1393, 0.2797], ["O", 0.8513, 0.3709, 0.5961], ["N", 0.3122, 0.8415, 0.4037], ["O", 0.9654, 0.5629, 0.3888], ["Si", 0.0755, 0.2082, 0.6793], ["O", 0.7169, 0.3114, 0.4072], ["N", 0.7317, 0.8524, 0.7626], ["Si", 0.63, 0.9044, 0.795], ["Er", 0.3221, 0.2231, 0.6208], ["O", 0.7726, 0.7906, 0.8625], ["Si", 0.6843, 0.9162, 0.6485], ["O", 0.4707, 0.3332, 0.6853], ["O", 0.5531, 0.0782, 0.5155], ["Er", 0.0869, 0.7042, 0.4561], ["Er", 0.4442, 0.8651, 0.5487], ["Er", 0.9503, 0.53, 0.6597], ["O", 0.211, 0.5312, 0.3246], ["N", 0.4525, 0.2247, 0.4681], ["Si", 0.3473, 0.8876, 0.3398], ["Er", 0.5286, 0.0926, 0.4254], ["O", 0.7496, 0.7963, 0.2647], ["O", 0.0265, 0.9064, 0.2287], ["Si", 0.9421, 0.6799, 0.7776], ["O", 0.8407, 0.6273, 0.6423], ["Si", 0.7803, 0.296, 0.2755], ["O", 0.1025, 0.2324, 0.8311], ["Er", 0.2142, 0.9026, 0.2243], ["O", 0.7544, 0.9024, 0.3742], ["O", 0.0612, 0.7628, 0.8225], ["Er", 0.6429, 0.5497, 0.3034], ["Er", 0.4613, 0.5233, 0.6714], ["N", 0.1841, 0.0398, 0.7884], ["Si", 0.7912, 0.7879, 0.7154], ["O", 0.544, 0.5535, 0.4905], ["O", 0.5516, 0.7904, 0.8451], ["O", 0.7643, 0.3297, 0.6905], ["O", 0.2221, 0.3419, 0.4211], ["Si", 0.5354, 0.2165, 0.5231], ["O", 0.9854, 0.5106, 0.5058], ["O", 0.2314, 0.359, 0.6805], ["Er", 0.9128, 0.0854, 0.5518], ["Si", 0.8592, 0.374, 0.5326], ["N", 0.4672, 0.0613, 0.3391], ["O", 0.9721, 0.3332, 0.4169], ["O", 0.0424, 0.0888, 0.3947], ["O", 0.2429, 0.6229, 0.4645], ["O", 0.1331, 0.7791, 0.6286], ["Er", 0.1178, 0.393, 0.4813], ["O", 0.5153, 0.844, 0.4633], ["Er", 0.6525, 0.4572, 0.4476], ["N", 0.0578, 0.9704, 0.8827], ["Er", 0.2077, 0.1525, 0.4563], ["Er", 0.6028, 0.6276, 0.8042], ["Si", 0.1228, 0.9701, 0.7274], ["O", 0.6372, 0.3233, 0.2846], ["Si", 0.1321, 0.8651, 0.5724], ["O", 0.6452, 0.5765, 0.3827], ["O", 0.8842, 0.2447, 0.5174], ["O", 0.1646, 0.6838, 0.2209], ["Si", 0.1561, 0.9298, 0.8438], ["O", 0.8364, 0.673, 0.4677], ["Si", 0.8797, 0.3904, 0.3863], ["O", 0.4054, 0.0895, 0.2376], ["O", 0.7517, 0.0559, 0.8176], ["Er", 0.7925, 0.1965, 0.7485], ["N", 0.4928, 0.893, 0.7608], ["O", 0.9674, 0.5745, 0.7412], ["O", 0.5336, 0.7784, 0.6679], ["Er", 0.0458, 0.5901, 0.2971], ["Er", 0.2544, 0.2764, 0.767], ["O", 0.4679, 0.5808, 0.2951], ["Er", 0.9324, 0.0007, 0.8185], ["O", 0.9973, 0.2091, 0.7342], ["O", 0.5112, 0.2288, 0.585], ["Er", 0.6617, 0.1797, 0.627], ["O", 0.0726, 0.9074, 0.469], ["Si", 0.9215, 0.9849, 0.3558], ["N", 0.9006, 0.356, 0.3233], ["O", 0.1161, 0.2075, 0.5167], ["O", 0.4322, 0.6642, 0.3902], ["Er", 0.4088, 0.0314, 0.7848], ["O", 0.9576, 0.8709, 0.3308], ["O", 0.7813, 0.5859, 0.7992], ["Si", 0.9183, 0.825, 0.4968], ["Er", 0.6402, 0.4001, 0.7418], ["O", 0.9919, 0.1865, 0.6257], ["O", 0.2553, 0.9375, 0.7108], ["O", 0.4142, 0.439, 0.5871], ["Er", 0.6847, 0.9403, 0.295], ["O", 0.7047, 0.353, 0.5147], ["O", 0.9147, 0.0891, 0.3112], ["O", 0.3111, 0.9599, 0.8582], ["O", 0.4172, 0.6112, 0.745], ["O", 0.4185, 0.9487, 0.6288], ["O", 0.2062, 0.8299, 0.3043], ["O", 0.2829, 0.7206, 0.691], ["O", 0.2122, 0.8111, 0.5325], ["O", 0.8212, 0.898, 0.4929], ["O", 0.6642, 0.6522, 0.5817], ["O", 0.2176, 0.0304, 0.5797], ["O", 0.6077, 0.2092, 0.7772], ["Er", 0.6502, 0.7454, 0.4364], ["N", 0.8718, 0.6415, 0.2724], ["Si", 0.5121, 0.5762, 0.5508], ["O", 0.4317, 0.8026, 0.3116], ["Si", 0.3799, 0.6331, 0.3275], ["O", 0.677, 0.9764, 0.5902], ["Si", 0.3712, 0.7404, 0.431], ["Er", 0.0817, 0.2962, 0.356], ["O", 0.7123, 0.0526, 0.6837], ["N", 0.8913, 0.409, 0.2261], ["N", 0.8019, 0.854, 0.6522], ["O", 0.4486, 0.6788, 0.5541], ["Si", 0.8181, 0.7367, 0.6085], ["Si", 0.2798, 0.8524, 0.6626], ["H", 0.8613, 0.6088, 0.2344], ["H", 0.9444, 0.3654, 0.2092], ["H", 0.8427, 0.4274, 0.1959], ["H", 0.15, 0.6246, 0.1909], ["H", 0.0054, 0.9, 0.9115], ["H", 0.8284, 0.7622, 0.8822], ["H", 0.6219, 0.8077, 0.8721], ["H", 0.136, 0.2297, 0.8659]]}, "definitions": "The barrier for holes is the channel's valence edge less the insulator's, and that for electrons is the insulator's conduction edge less the channel's. By our own rule, the glass's valence edge passes over one filled level for every 20 anions, which in oxides usually puts it 0.2 to 0.7 eV under the highest, and with nitrogen can put it further. Its conduction edge passes over up to as many empty levels that are spread over fewer than ten atoms.", "run_times": ["r²SCAN and HSE06 on the channel in our DFT code, 2 runs (3 to 12 atoms): 8 to 30 s each on 16 vCPUs (AMD EPYC, Intel Xeon).", "melt, quench and vibrations of the glass with PET-MAD, 6 runs (109 atoms): 1,514 to 2,383 s each on 4 vCPUs (AMD EPYC).", "r²SCAN relaxation of the glass in our DFT code, 6 runs (109 atoms): 130 to 353 s each on 16 vCPUs (AMD EPYC).", "levels of the glass in our DFT code, once with HSE06 and twice with dielectric-dependent PBE0, 6 runs (109 atoms): 195 to 494 s each on 16 vCPUs (AMD EPYC).", "melt and quench of the film with PET-MAD, 16 runs (131 atoms): 1,074 to 2,327 s each on 4 vCPUs (AMD EPYC, Intel Xeon).", "relaxation of the sheet on the film with PET-MAD and D3, 16 runs (167 atoms): 267 to 628 s each on 4 vCPUs (AMD EPYC, Intel Xeon).", "r²SCAN+rVV10 relaxation of the stack in our DFT code, 16 runs (167 atoms): 68 to 155 s each on 16 vCPUs (AMD EPYC, Intel Xeon)."]}